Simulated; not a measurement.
{"formula": "RbSrCl3", "space_group": "Pnma", "property": "spin–orbit splittings at the band edges", "method": {"name": "r²SCAN with spin–orbit coupling", "program": "dft", "known_error": "In our tests on 11 semiconductors with no atom heavier than tellurium, r²SCAN's split-off energies were typically 5% under the measured ones (in Carrier and Wei, arXiv:cond-mat/0403409), while its gaps are usually too narrow, and its spin splittings have had only one test against measurement (Sakano et al., arXiv:1205.3005)."}, "notes": ["The bands, and so the gap, were made self-consistent with spin–orbit coupling, with no atom moved.", "The crystal has an inversion, which with time reversal keeps every level twofold, so no band's spins are split.", "The remaining notes are on the crystal's structure and ground state.", "The gap of a halide in r²SCAN+rVV10 is typically 25 to 35% too narrow, by our tests."], "caution": "Some of these results are doubtful; see the notes after them.", "structure": {"cell": {"a": 7.98, "b": 10.88, "c": 7.514}, "sites": [["Rb", "4c", 0.0733, 0.25, 0.4746], ["Sr", "4a", 0, 0, 0], ["Cl", "4c", 0.4646, 0.25, 0.6088], ["Cl", "8d", 0.1981, 0.5558, 0.6918]], "relaxed_in": "r²SCAN+rVV10", "starting_structure": "a calculated one from the Materials Cloud three-dimensional crystals database, as copied in the data set Massive Atomic Diversity"}, "values": {"r²SCAN_gap_without_the_coupling_eV": 6.16, "r²SCAN_gap_with_the_coupling_eV": 6.13, "valence_top_at": "Γ", "conduction_bottom_at": "Γ", "valence_spin_splitting_meV": 0, "valence_spin_splitting_coefficient_α_eV_Å": 0, "conduction_spin_splitting_meV": 0, "conduction_spin_splitting_coefficient_α_eV_Å": 0}, "ground_state": {"method": "r²SCAN+rVV10", "program": "dft", "energy_above_hull_meV_per_atom": 33, "magnetic_order": "none"}, "notes_on_the_results": {"notes": ["Without the coupling, the valence edge at Γ has three levels within 41 meV. With it, the second pair of levels there lies 28 meV lower than the first, and the third 94 meV lower. The closest fit to one threefold level has a split-off energy of 75 meV. That doesn't count as a value, since without the coupling another level lies only 34 meV beyond them, and may be among those pairs.", "Without the coupling, the conduction edge isn't a threefold level that lies clear of the other bands, so it gets no split-off energy."]}, "run_times": {"this_property": ["r²SCAN single point (20 atoms, 3×3×3 k-mesh): 15 s on 4 vCPUs (AMD EPYC).", "r²SCAN single point (20 atoms, 72 k-points): 7 s on 16 vCPUs (AMD EPYC).", "r²SCAN single point with band energies (20 atoms, 3×3×3 k-mesh, bands at 54 k-points): 14 s on 16 vCPUs (AMD EPYC).", "r²SCAN single point with band energies (20 atoms, 3×3×3 k-mesh, bands at 9 k-points): 17 s on 4 vCPUs (AMD EPYC).", "r²SCAN+SOC single point with band energies (20 atoms, 3×3×3 k-mesh, with a search for the band edges over many further k-points): 35 s on 16 vCPUs (AMD EPYC).", "Together these used 17 vCPU-minutes."]}}